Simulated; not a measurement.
{"formula": "C4H9B5La2O15", "space_group": "Cc", "property": "orbital make-up of the electronic states", "method": {"name": "r²SCAN+rVV10, with Löwdin's projections of the states", "program": "our DFT code", "known_error": "In our tests on 61 crystals, our DFT code and VASP agreed within 0.05 eV on a centre and 1 point on a share nine times in ten, but another choice of orbitals often changes a share by 10 to 60% of itself, and typically moves a centre by 0.1 eV, or by 0.3 for an early metal's d and 0.7 for a metal's p."}, "notes": ["Our DFT code projects the states on free atoms' orbitals, made orthogonal by Löwdin's method, and our own script averages over energy, so counts and shares are approximate.", "A shell's centre is the mean energy of the middle 80% of its filled states, over all its element's atoms, and its marks are the means around their 10% and 90% points. Its count includes its share of the bonds, so a formally empty shell has one too.", "What a shell has below the lowest energy that is counted, as in the 2s bands of N, O and F, is left out, so its count can be short.", "Energies are from the valence-band top, and states are counted down to −12 eV. A shell may have gaps between its marks, so its centre is a mean and needn't be a level. Weight in a distant band can pull a mark far out, and the centre too.", "The shares of the highest filled and the lowest empty state are means over any states that are degenerate with them. Those within 0.3 eV can differ, since a flatter band nearby can outweigh that state.", "The rest of the states lies in shells that aren't named, such as most elements' outer s, or in no orbital, as between the atoms. Most metals' empty p shells aren't projected on, so their neighbours' counts and shares take in part of that weight.", "The d shell of La is wide enough to take in part of the neighbours' states, so its weight in the filled states can be too high.", "The f shell of La is empty in the free atom, so its count is mixed in from other states, and its weight in the filled states depends much on the projection.", "r²SCAN puts the empty f levels of La too low, so their share of the lowest empty states can be too high.", "The remaining notes are on the crystal's structure and ground state.", "The gap in r²SCAN+rVV10 is typically 20 to 30% too narrow, by our tests."], "values": {"filled_shells": {"La 5d": {"electrons_per_atom": 1.0, "centre_eV": -2.95, "lower_mark_eV": -6.5, "upper_mark_eV": -0.8}, "La 4f": {"electrons_per_atom": 0.2, "centre_eV": -1.95, "lower_mark_eV": -5.6, "upper_mark_eV": -0.4}, "H 1s": {"electrons_per_atom": 0.5, "centre_eV": -4.47, "lower_mark_eV": -7.1, "upper_mark_eV": -2.6}, "B 2p": {"electrons_per_atom": 1.1, "centre_eV": -5.2, "lower_mark_eV": -7.6, "upper_mark_eV": -2.5}, "C 2p": {"electrons_per_atom": 2.5, "centre_eV": -4.4, "lower_mark_eV": -6.0, "upper_mark_eV": -1.9}, "O 2p": {"electrons_per_atom": 4.8, "centre_eV": -2.91, "lower_mark_eV": -7.0, "upper_mark_eV": -0.5}}, "shares_within_0.3_eV_of_the_valence_band_top_percent": {"O 2p": 94, "C 2p": 1, "La 5d": 1, "La 4f": 1, "H 1s": 1, "the rest": 2}, "shares_within_0.3_eV_of_the_conduction_band_bottom_percent": {"La 4f": 49, "C 2p": 24, "O 2p": 11, "La 5d": 8, "H 1s": 4, "B 2p": 1, "the rest": 3}, "shares_of_the_highest_filled_state_percent": {"O 2p": 94, "C 2p": 2, "La 5d": 1, "the rest": 2}, "shares_of_the_lowest_empty_state_percent": {"C 2p": 31, "La 4f": 31, "O 2p": 16, "La 5d": 10, "H 1s": 7, "B 2p": 1, "the rest": 5}}, "structure": {"cell": {"a": 10.65, "b": 19.96, "c": 6.47, "beta": 90.55}, "sites": [["La", "4a", 0.0101, 0.0686, 0.0017], ["La", "4a", 0.2372, 0.2667, 0.3321], ["H", "4a", 0.0862, 0.4212, 0.0931], ["H", "4a", 0.148, 0.5009, 0.0214], ["H", "4a", 0.2036, 0.4273, 0.9012], ["H", "4a", 0.2785, 0.051, 0.4773], ["H", "4a", 0.3127, 0.0629, 0.7031], ["H", "4a", 0.3915, 0.1493, 0.5212], ["H", "4a", 0.4648, 0.1692, 1.0671], ["H", "4a", 0.4724, 0.0901, 0.9344], ["H", "4a", 0.4629, 0.0932, 0.2074], ["B", "4a", -0.0004, 0.2584, 0.037], ["B", "4a", 0.0057, 0.1938, 0.6954], ["B", "4a", 0.0297, 0.0966, 0.4577], ["B", "4a", 0.1783, 0.2725, 0.8004], ["B", "4a", 0.4112, 0.2999, 0.8469], ["C", "4a", 0.17, 0.4482, 0.0471], ["C", "4a", 0.2741, 0.4419, 0.2029], ["C", "4a", 0.292, 0.1145, 0.0538], ["C", "4a", 0.4327, 0.1175, 0.0638], ["O", "4a", 0.0032, 0.2458, 0.2559], ["O", "4a", 0.0462, 0.1241, 0.6523], ["O", "4a", 0.0818, 0.0392, 0.3931], ["O", "4a", 0.1129, 0.238, 0.6511], ["O", "4a", 0.1282, 0.2849, 0.9892], ["O", "4a", 0.2419, 0.0684, 0.9475], ["O", "4a", 0.2238, 0.1557, 0.1513], ["O", "4a", 0.2722, 0.3957, 0.3379], ["O", "4a", 0.2912, 0.295, 0.7355], ["O", "4a", 0.3465, 0.068, 0.5637], ["O", "4a", 0.3649, 0.483, 0.1984], ["O", "4a", 0.3983, 0.2875, 0.0673], ["O", "4a", 0.4019, 0.1954, 0.4681], ["O", "4a", 0.4541, 0.3697, 0.817], ["O", "4a", 0.4741, 0.3033, 0.4142]], "relaxed_in": "r²SCAN+rVV10", "starting_structure": "a calculated one from the Materials Project"}, "ground_state": {"method": "r²SCAN+rVV10", "program": "our DFT code", "energy_above_hull_meV_per_atom": 41, "magnetic_order": "none"}, "run_times": {"this_property": ["Our DFT code, r²SCAN+rVV10 single point with density of states (70 atoms, 36 k-points, 324-point k-mesh for the density of states): 8.2 min on 16 vCPUs (Intel Xeon)."]}}